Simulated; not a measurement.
{"formula": "Ba2CoSbO6", "space_group": "I4/mmm", "property": "relaxed structure and formation energy", "method": {"name": "r²SCAN+U (U = 2.3 eV on Co)", "program": "dft", "known_error": "On oxides and halides with a U in our tests, it missed measured formation enthalpies by 0.03 eV per atom and volumes by 1% on average. Its competing phases and elements may have used any of our builds. Put on one zero, their energies agreed within 0.13 meV per atom in nine of ten, but about one magnetic run in fifty ended in another state."}, "notes": ["A learned potential took the relaxation's first steps, and DFT finished it. No distortion of lower symmetry was looked for, except any that an order of spins or orbitals brings, so the crystal may be unstable against one.", "The values with spin–orbit coupling rest on a further run, with no atom moved and the spins started along c. All the others leave it out.", "The hull is built from a list of measured and predicted phases of these elements, in the same method. Most of those were relaxed by a learned potential and then loosely by DFT, which in a few left the potential's cell as it was.", "The energies of the metals with a U, and of O₂, F₂ and Cl₂, each have a shift that is fitted to measured formation enthalpies.", "A label such as O1 counts that element's sites, in the structure's order.", "The formation energy is relative to bcc Ba, Co's fitted energy, rhombohedral Sb and O₂'s fitted energy.", "Its gap is called direct or indirect in the zone of the magnetic cell, which is twice as large as the crystal's primitive cell and folds its bands.", "In our tests on oxides, the gap in r²SCAN with a U missed measured ones by 0.5 eV on average, and was about as often too wide as too narrow.", "r²SCAN+U can choose the wrong magnetic order, or give one to a crystal that really has none."], "caution": "Some of these results are doubtful; see the notes after them.", "structure": {"cell": {"a": 5.831, "c": 7.86}, "sites": [["Ba", "4d", 0, 0.5, 0.25], ["Co", "2a", 0, 0, 0], ["Sb", "2b", 0, 0, 0.5], ["O", "4e", 0, 0, 0.2395], ["O", "8h", 0.2599, 0.2599, 0]], "relaxed_in": "r²SCAN+U (U = 2.3 eV on Co)", "before_relaxation": {"source": "a calculated one from the Alexandria database", "space_group": "I4/mmm", "cell": {"a": 5.754, "c": 8.423}, "sites": [["Ba", "4d", 0, 0.5, 0.25], ["Co", "2a", 0, 0, 0], ["Sb", "2b", 0, 0, 0.5], ["O", "4e", 0, 0, 0.2632], ["O", "8h", 0.2498, 0.2498, 0]]}}, "values": {"formation_energy_eV_per_atom": -2.258, "energy_above_hull_meV_per_atom": 10, "band_gap_eV": 1.49, "gap_is_direct": false, "least_direct_gap_eV": 1.5, "density_g_per_cm3": 6.85, "volume_Å3_per_atom": 13.36, "magnetic_order": "antiferromagnetic", "kind_of_order_is_decided_in_this_method": false, "net_moment_μB_per_formula_unit": 0.0, "formation_energy_with_spin_orbit_eV_per_atom": -2.254, "band_gap_with_spin_orbit_eV": 1.47, "dimensions_of_bonding": 3, "is_polar": false, "nearest_neighbours_Å": {"Co–O": 1.88, "Sb–O": 1.98, "Ba–O": 2.85}, "neighbours": {"Ba": "12 O (8 at 2.85 and 4 at 2.92 Å) [BaO₁₂ cuboctahedron]", "Co": "6 O (2 at 1.88 and 4 at 2.14 Å, the nearest two 180° apart) [CoO₆ octahedron, uneven bonds]", "Sb": "6 O (4 at 1.98 and 2 at 2.05 Å) [SbO₆ octahedron]", "O1": "1 Co at 1.88 Å, 1 Sb at 2.05 Å (Co–O–Sb 180°) and 4 Ba at 2.92 Å", "O2": "1 Sb at 1.98 Å, 1 Co at 2.14 Å (Sb–O–Co 180°) and 4 Ba at 2.85 Å"}, "shortest_distances_of_other_pairs_Å": {"Ba–Co": 3.52, "Ba–Sb": 3.52, "Ba–Ba": 3.93, "Co–Sb": 3.93}, "lowest_mixture_of_other_formulas": [{"formula": "Ba3CoSb2O9", "space_group": "P6_3/mmc", "share_of_atoms": 0.75, "formation_energy_eV_per_atom": -2.36}, {"formula": "BaCoO3", "space_group": "P6_3/mmc", "share_of_atoms": 0.25, "formation_energy_eV_per_atom": -1.956, "structure_is_from": "the Materials Project"}], "energy_above_that_mixture_meV_per_atom": 1}, "notes_on_the_results": {"notes": ["Through its 12 O, Ba shares faces with 6 Ba, 4 Co and 4 Sb, and corners with 12 Ba. Through its 6 O, Co shares faces with 8 Ba, and corners with 6 Sb. Through its 6 O, Sb shares faces with 8 Ba, and corners with 6 Co.", "The crystal lies 10 meV per atom above another structure of this formula, one built by analogy with a form of Ba₂CoIrO₆, in space group C2/m. That structure has a formation energy of −2.268 eV per atom and 13.8 Å³ per atom, and is listed with 20 atoms in its primitive cell. On its own mesh of k-points, that structure's gap is 1.4 eV in r²SCAN+U (a full calculation may find another magnetic order, and a gap that differs by about 1 eV).", "Occupations of the d shells' natural orbitals, out of 1 for each spin, with U = 2.3 eV on Co: Co, majority 1.00 × 3, 0.99, 0.98 and minority 1.00, 0.36, 0.21 × 2, 0.16.", "The electrons with a U may settle in several states, and this is the lowest that a search found in this cell. The orbitals with a U have less symmetry than the starting structure, and the atoms were free to follow."]}, "run_times": {"relaxation_and_ground_state": ["The learned potential PET-OMat, first guess at the structure, which DFT may not use (10 atoms): 11 s on 4 vCPUs (AMD EPYC).", "r²SCAN+U single point (10 atoms, 75 k-points, spin-polarised): 14 s on 4 vCPUs (AMD EPYC).", "r²SCAN+U search for the lowest filling of the orbitals, 4 runs (spin-polarised, light settings): from 17 s (20 atoms, 8 k-points) to 51 s (10 atoms, 16 k-points) on 4 vCPUs (AMD EPYC), summing to 2.5 min.", "r²SCAN+U single point, 24 runs: from 8 s (10 atoms, 5×5×5 k-mesh, light settings) to 45 s (20 atoms, 72 k-points, spin-polarised, light settings) on 4 vCPUs (AMD EPYC), summing to 7.6 min.", "r²SCAN+U single point, 7 runs (spin-polarised): from 10 s (20 atoms, 72 k-points, light settings) to 24 s (20 atoms, 150 k-points) on 16 vCPUs (AMD EPYC), summing to 94 s.", "r²SCAN+U relaxation, 2 runs (10 atoms, 5×5×5 k-mesh, 7 steps): 22 s and 34 s (spin-polarised) on 4 vCPUs (AMD EPYC).", "r²SCAN+U relaxation, 9 runs (spin-polarised): from 11 s (10 atoms, 5×5×5 k-mesh, 6 steps) to 27 s (20 atoms, 32 k-points, 6 steps) on 16 vCPUs, summing to 2.9 min.", "r²SCAN+U single point with band energies, 2 runs (20 atoms, 150 k-points, spin-polarised): 13 s (bands at 26 k-points) and 17 s (bands at 44 k-points) on 16 vCPUs (AMD EPYC).", "r²SCAN+U single point with band energies (20 atoms, 36 k-points, bands at 10 k-points, spin-polarised): 28 s on 4 vCPUs (AMD EPYC).", "r²SCAN+U+SOC single point with band energies (20 atoms, 36 k-points, bands at 10 k-points): 72 s on 16 vCPUs (AMD EPYC).", "Together these used 2.4 vCPU-hours."]}}